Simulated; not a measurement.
{"material": "amorphous C₃₅Si₃₁H₁₈N₁₆ at 2.638 g/cm³", "nominal_atomic_percent": {"C": 35.0, "H": 18.0, "N": 16.0, "Si": 31.0}, "how_its_cells_were_made": "Learned potentials (NEPs) cooled 6 melts of about 114 atoms (starting temperature 3900 to 4000 K) at 8.6 to 35 K/ps, at the stated density. Of several coolings of each, the amorphous one of lowest energy was annealed by the learned potential PET-MAD. The amorphous ones were 6 from NEP89. VASP, in r²SCAN+rVV10 without spin, then relaxed each glass's atoms at 0 K. Springs hindered gas molecules from forming while it was hot. The density is an input. So fast a quench leaves far more dangling bonds than a real film has, and the composition may really crystallise or unmix.", "cells": 6, "density": {"method": "It's an input.", "g_per_cm3": 2.64}, "pressure": {"method": "The static pressure at that density, in r²SCAN+rVV10 by our DFT code.", "known_error": "It was within 1.5 GPa of VASP's in 19 films. It depends on the quench, and isn't a prediction of a deposited film's stress.", "gpa": 2.6}, "thermal_conductivity": {"method": "Calculated by the harmonic theory of Allen and Feldman, in r²SCAN+rVV10 without spin, by our plane-wave PAW DFT code. That relaxed each cell's atoms again at its volume, to 0.003 eV/Å, and found its force constants by perturbation theory, at 500 eV and the k-point (¼, ¼, ¼). They were interpolated to 4×4×4 wavevectors, with the long-ranged forces of the Born charges. Those forces are left out in cells 1, 2, 3, 5 and 6, where the filled and empty levels at that k-point, which may be a defect's, lie within 0.5 eV, and the levels there are smeared by 0.05 eV. A mode's diffusivity sums its couplings to the others by the heat flux, and we gave that sum's delta function a Gaussian's standard deviation of 1.9 to 2 meV, which is four spacings of the lower half of the modes. The modes have Bose–Einstein statistics, and the structure is frozen at every temperature. Anharmonicity, the long free paths of sound waves, any electrons' heat and a film's interfaces are left out.", "known_error": "It failed its check, and can read far too low. For 17 films of silicon nitride, silicon and carbon at room temperature, it gave a median 0.7 of the measured value, and 0.4 to 1.0 for eight in ten. It told them apart no better than one constant does. Hydrogenated silicon came out at a third of the measured value, and a bulk diamond-like carbon at under a tenth. Three carbon films read 0.8 to 1.5 at room temperature, and 0.4 to 0.9 at 100 K.", "numerical_tests": "In tests on ten networks' cells, more k-points moved the value at 300 K by 1% or less, and the Born charges' forces by up to 3%. Twice the atoms raised silicon's by 11%. VASP's force constants, with our own sum, agreed within about 1% in one cell.", "cautions": ["Some of these results are doubtful; see the notes after them."], "at_300_k_w_per_m_k": 1.14, "its_standard_error_over_the_cells": 0.02, "by_cell_at_300_k_w_per_m_k": {"1": 1.19, "2": 1.14, "3": 1.14, "4": 1.04, "5": 1.17, "6": 1.18}, "thermal_diffusivity_at_300_k_mm2_per_s": 0.556, "by_temperature_w_per_m_k": {"100 K": 0.448, "150 K": 0.713, "200 K": 0.907, "250 K": 1.04, "300 K": 1.14, "400 K": 1.27, "500 K": 1.34, "600 K": 1.38}, "notes_on_the_results": {"cautions": ["In cell 2, halving or doubling the Gaussian changes the value at 300 K by 10%.", "In every cell, halving or doubling the Gaussian changes the value at 100 K by 18 to 24%."]}}, "minimum_thermal_conductivity": {"method": "Cahill and Pohl's formula, for comparison, with the speeds of sound from Voigt's averages of VASP's r²SCAN+rVV10 elastic constants. For those a learned potential proposed how the ions follow a strain.", "known_error": "For 17 films, the value at 300 K was a median 0.75 of the measured one, and 0.55 to 1.5 for eight in ten. It told them apart no better than one constant does.", "longitudinal_and_transverse_speeds_km_per_s": [9.95, 5.76], "at_300_k_w_per_m_k": 1.7, "at_high_temperature_w_per_m_k": 2.6}, "thermodynamics": {"method": "Our harmonic sums over the same r²SCAN+rVV10 modes of our DFT code, at constant volume.", "known_error": "They weren't checked against measurements. They leave out anharmonicity, expansion, the glass transition and the configurational entropy.", "heat_capacity_j_per_g_k": {"100 K": 0.17, "150 K": 0.337, "200 K": 0.5, "250 K": 0.649, "300 K": 0.779, "400 K": 0.982, "500 K": 1.12, "600 K": 1.22}, "vibrational_entropy_at_300_k_j_per_k_and_mole_of_atoms": 8.45, "zero_point_energy_mev_per_atom": 149.0}, "vibrations": {"method": "Our sums over the same harmonic r²SCAN+rVV10 modes and Allen–Feldman diffusivities of our DFT code, with the cells pooled. A participation ratio is 1 where all atoms share a mode's energy equally.", "known_error": "They weren't checked against measurements. In four cells of various glasses, VASP's wavenumbers agreed within about 5 cm⁻¹ (root mean square). So small a cell describes the lowest band poorly, and overstates a localised mode's participation ratio.", "columns": ["per cent of the modes", "their mean diffusivity in mm²/s", "per cent of the conductivity at 300 K", "their mean participation ratio at Γ", "per cent of the infrared intensity at Γ, by the Born charges of cell 4"], "by_wavenumber_per_cm": {"0 to 200": [5.7, 1.416, 29.1, 0.35, 0.2], "200 to 400": [21.3, 0.692, 46.5, 0.4, 3.2], "400 to 600": [17.6, 0.412, 17.7, 0.36, 9.4], "600 to 800": [17.2, 0.168, 4.8, 0.25, 23.7], "800 to 1000": [17.2, 0.098, 1.7, 0.15, 41.8], "1000 to 1200": [8.5, 0.04, 0.2, 0.07, 16.2], "1200 to 1400": [4.2, 0.01, 0.0, 0.04, 1.3], "1400 to 1600": [2.3, 0.004, 0.0, 0.03, 1.1], "1600 to 1800": [0.1, 0.0, 0.0, 0.02, 0.0], "2000 to 2200": [0.1, 0.0, 0.0, 0.01, 0.4], "2200 to 2400": [0.2, 0.0, 0.0, 0.01, 0.4], "2800 to 3000": [1.5, 0.002, 0.0, 0.01, 1.6], "3000 to 3200": [3.6, 0.002, 0.0, 0.02, 0.4], "3200 to 3400": [0.2, 0.0, 0.0, 0.02, 0.0], "3400 to 3600": [0.3, 0.0, 0.0, 0.01, 0.3]}}, "run_times": ["r²SCAN+rVV10 relaxation, perturbation theory and Allen–Feldman sums in our DFT code, 5 runs (112 to 117 atoms): 479 to 530 s each on 16 vCPUs (AMD EPYC).", "r²SCAN+rVV10 relaxation, perturbation theory with a field and Allen–Feldman sums in our DFT code (112 atoms): 642 s on 16 vCPUs (AMD EPYC)."]}